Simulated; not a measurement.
{"material": "amorphous Ca₀.₇Ta₀.₃O₁.₄₅ on GaN", "family": "amorphous insulators on GaN and silicon carbide", "design": {"channel": "GaN", "host": "Ca", "guest": "Ta", "share": 0.3, "nitrogen": 0}, "what": "one periodic stack of amorphous Ca₀.₇Ta₀.₃O₁.₄₅ and GaN(0001), with two interfaces", "formula": "Ca32Ga120Ta14H18N120O76", "method": "Quenched from the melt with the learned potential PET-MAD, and partly relaxed in r²SCAN with the channel's inner planes held. The barriers use this stack's line-up, HSE06 edges for the channel, and dielectric-dependent PBE0 edges for the vibrating glass. The channel is two mirrored halves, whose backs are capped with hydrogen and face each other across a gap.", "check_against_measurements": {"summary": "Barriers for holes were compared with 18 photoemission values from three groups, mostly of simple oxides on GaN. A change of insulator within one group's values was 0.63 eV off, against 1.03 eV for predicting no change, but among the metal oxides alone it was hardly better than predicting no change. Barriers for electrons failed the same check (1.6 eV off, no better than no change), and oxynitrides, the interface's own dipole and the other properties are unchecked.", "properties": {"barrier for holes": {"bar": "missed, with an error in a change of 0.63 eV, where 0.5 was allowed and predicting no change gives 1.03", "least_change_taken_as_resolved": "0.65 eV"}}, "failed": {"barrier for electrons": "an error in a change of 1.63 eV, against a bar of 0.50 and 1.60 for predicting no change"}}, "known_limit": "Against 12 measured cases on GaN and SiC, ten of this method's conduction edges were within about 0.8 eV, as often high as low. MgO's was about 3 eV too low, and that of an oxide of Al and Ti 1.5 eV too high. So a change in the barrier for electrons between insulators was no better than predicting none.", "caveats": ["By our own rule, a cell is partly crystallised if its cations' strongest Bragg peak is over half a perfect crystal's. Glassy ones have 0.15 to 0.4 of it, and some lie between.", "The hybrid's gaps of these glasses can miss those of real films by about 2 eV either way. Silica's is 9.9 eV against a measured 8.9 (Afanas'ev and Stesmans, 2000), and MgO's barriers on GaN are 2.3 eV for holes and 0.1 for electrons, against a measured 1.2 and 2.8 (Supardan and colleagues, 2019)."], "quench_ps": 13.8, "partly_crystallised": false, "strongest_bragg_peak_of_the_cations": 0.254, "barriers_ev": {"electrons": 1.15, "holes": 1.629}, "r2scan_gap_at_one_k_point_ev": 1.601, "largest_force_left_ev_angstrom": 0.424, "structure_from_learned_potential": {"lattice_angstrom": [[9.567, 5.524, 0.0], [-9.567, 5.524, 0.0], [0.0, 0.0, 48.7]], "sites_fractional": [["Ga", 0.9972, 0.4986, 0.5752], ["Ga", 0.1655, 0.8331, 0.5744], ["Ga", 0.0027, 0.0049, 0.5751], ["Ga", 0.1665, 0.3305, 0.5778], ["Ga", 0.3356, 0.6668, 0.5745], ["Ga", 0.3303, 0.169, 0.578], ["Ga", 0.5059, 0.502, 0.5789], ["Ga", 0.6728, 0.8327, 0.577], ["Ga", 0.5005, 0.0001, 0.5775], ["Ga", 0.6614, 0.3277, 0.5758], ["Ga", 0.8351, 0.6669, 0.5787], ["Ga", 0.8287, 0.1633, 0.577], ["N", 0.1667, 0.6645, 0.5623], ["N", 0.3347, 0.0021, 0.5639], ["N", 0.1687, 0.1699, 0.5621], ["N", 0.3348, 0.4987, 0.5644], ["N", 0.5027, 0.8343, 0.5639], ["N", 0.4974, 0.3325, 0.5636], ["N", 0.6696, 0.6656, 0.5632], ["N", 0.834, 0.0022, 0.5627], ["N", 0.6642, 0.1635, 0.5626], ["N", 0.8302, 0.4973, 0.5636], ["N", 0.9993, 0.8338, 0.5631], ["N", 0.9989, 0.3312, 0.5642], ["Ga", 0.1667, 0.6662, 0.5224], ["Ga", 0.3344, 0.0014, 0.5234], ["Ga", 0.1674, 0.1674, 0.5228], ["Ga", 0.3339, 0.4989, 0.5236], ["Ga", 0.5012, 0.8342, 0.5233], ["Ga", 0.4991, 0.3333, 0.5236], ["Ga", 0.667, 0.6661, 0.5236], ["Ga", 0.8332, 0.0004, 0.523], ["Ga", 0.6664, 0.1662, 0.5229], ["Ga", 0.8324, 0.5, 0.5233], ["Ga", 0.9989, 0.8329, 0.523], ["Ga", 0.0, 0.3324, 0.5235], ["N", 0.0, 0.5, 0.5097], ["N", 0.1667, 0.8333, 0.5097], ["N", 0.0, 0.0, 0.5097], ["N", 0.1667, 0.3333, 0.5097], ["N", 0.3333, 0.6667, 0.5097], ["N", 0.3333, 0.1667, 0.5097], ["N", 0.5, 0.5, 0.5097], ["N", 0.6667, 0.8333, 0.5097], ["N", 0.5, 0.0, 0.5097], ["N", 0.6667, 0.3333, 0.5097], ["N", 0.8333, 0.6667, 0.5097], ["N", 0.8333, 0.1667, 0.5097], ["Ga", 0.0, 0.5, 0.4695], ["Ga", 0.1667, 0.8333, 0.4695], ["Ga", 0.0, 0.0, 0.4695], ["Ga", 0.1667, 0.3333, 0.4695], ["Ga", 0.3333, 0.6667, 0.4695], ["Ga", 0.3333, 0.1667, 0.4695], ["Ga", 0.5, 0.5, 0.4695], ["Ga", 0.6667, 0.8333, 0.4695], ["Ga", 0.5, 0.0, 0.4695], ["Ga", 0.6667, 0.3333, 0.4695], ["Ga", 0.8333, 0.6667, 0.4695], ["Ga", 0.8333, 0.1667, 0.4695], ["N", 0.1667, 0.6667, 0.4563], ["N", 0.3333, 1.0, 0.4563], ["N", 0.1667, 0.1667, 0.4563], ["N", 0.3333, 0.5, 0.4563], ["N", 0.5, 0.8333, 0.4563], ["N", 0.5, 0.3333, 0.4563], ["N", 0.6667, 0.6667, 0.4563], ["N", 0.8333, 1.0, 0.4563], ["N", 0.6667, 0.1667, 0.4563], ["N", 0.8333, 0.5, 0.4563], ["N", 0.0, 0.8333, 0.4563], ["N", 1.0, 0.3333, 0.4563], ["Ga", 0.1667, 0.6667, 0.4161], ["Ga", 0.3333, 1.0, 0.4161], ["Ga", 0.1667, 0.1667, 0.4161], ["Ga", 0.3333, 0.5, 0.4161], ["Ga", 0.5, 0.8333, 0.4161], ["Ga", 0.5, 0.3333, 0.4161], ["Ga", 0.6667, 0.6667, 0.4161], ["Ga", 0.8333, 1.0, 0.4161], ["Ga", 0.6667, 0.1667, 0.4161], ["Ga", 0.8333, 0.5, 0.4161], ["Ga", 0.0, 0.8333, 0.4161], ["Ga", 1.0, 0.3333, 0.4161], ["N", 0.0, 0.5, 0.403], ["N", 0.1667, 0.8333, 0.403], ["N", 0.0, 0.0, 0.403], ["N", 0.1667, 0.3333, 0.403], ["N", 0.3333, 0.6667, 0.403], ["N", 0.3333, 0.1667, 0.403], ["N", 0.5, 0.5, 0.403], ["N", 0.6667, 0.8333, 0.403], ["N", 0.5, 0.0, 0.403], ["N", 0.6667, 0.3333, 0.403], ["N", 0.8333, 0.6667, 0.403], ["N", 0.8333, 0.1667, 0.403], ["Ga", 0.0, 0.5, 0.3628], ["Ga", 0.1667, 0.8333, 0.3628], ["Ga", 0.0, 0.0, 0.3628], ["Ga", 0.1667, 0.3333, 0.3628], ["Ga", 0.3333, 0.6667, 0.3628], ["Ga", 0.3333, 0.1667, 0.3628], ["Ga", 0.5, 0.5, 0.3628], ["Ga", 0.6667, 0.8333, 0.3628], ["Ga", 0.5, 0.0, 0.3628], ["Ga", 0.6667, 0.3333, 0.3628], ["Ga", 0.8333, 0.6667, 0.3628], ["Ga", 0.8333, 0.1667, 0.3628], ["N", 0.1667, 0.6667, 0.3497], ["N", 0.3333, 1.0, 0.3497], ["N", 0.1667, 0.1667, 0.3497], ["N", 0.3333, 0.5, 0.3497], ["N", 0.5, 0.8333, 0.3497], ["N", 0.5, 0.3333, 0.3497], ["N", 0.6667, 0.6667, 0.3497], ["N", 0.8333, 1.0, 0.3497], ["N", 0.6667, 0.1667, 0.3497], ["N", 0.8333, 0.5, 0.3497], ["N", 0.0, 0.8333, 0.3497], ["N", 1.0, 0.3333, 0.3497], ["H", 0.3333, 1.0, 0.3287], ["H", 0.1667, 0.1667, 0.3287], ["H", 0.3333, 0.5, 0.3287], ["H", 0.5, 0.8333, 0.3287], ["H", 0.6667, 0.6667, 0.3287], ["H", 0.6667, 0.1667, 0.3287], ["H", 0.8333, 0.5, 0.3287], ["H", 0.0, 0.8333, 0.3287], ["H", 1.0, 0.3333, 0.3287], ["Ga", 0.9995, 0.4976, 0.0084], ["Ga", 0.1708, 0.8386, 0.0015], ["Ga", 0.0071, 0.0011, 0.0], ["Ga", 0.1652, 0.3376, 0.9962], ["Ga", 0.3341, 0.6657, 0.001], ["Ga", 0.3396, 0.1739, 0.9978], ["Ga", 0.5025, 0.4977, 0.998], ["Ga", 0.6684, 0.8366, 0.0003], ["Ga", 0.5024, 0.0009, 0.0008], ["Ga", 0.6672, 0.3299, 0.9996], ["Ga", 0.8361, 0.6686, 0.0023], ["Ga", 0.8335, 0.1643, 0.9971], ["N", 0.1674, 0.6673, 0.0136], ["N", 0.3366, 0.0054, 0.0131], ["N", 0.1715, 0.1738, 0.0116], ["N", 0.3355, 0.4993, 0.012], ["N", 0.4995, 0.8321, 0.0141], ["N", 0.5046, 0.3358, 0.0134], ["N", 0.6671, 0.667, 0.0125], ["N", 0.8379, 0.0005, 0.0126], ["N", 0.67, 0.1659, 0.0131], ["N", 0.8328, 0.4994, 0.0139], ["N", 0.0027, 0.8336, 0.0147], ["N", 0.9988, 0.3305, 0.0136], ["Ga", 0.1688, 0.6687, 0.0544], ["Ga", 0.3347, 0.0023, 0.0531], ["Ga", 0.1683, 0.1683, 0.0521], ["Ga", 0.3336, 0.4988, 0.0524], ["Ga", 0.5004, 0.8335, 0.0536], ["Ga", 0.5, 0.3335, 0.0529], ["Ga", 0.6653, 0.6663, 0.053], ["Ga", 0.8341, 0.0003, 0.0527], ["Ga", 0.6678, 0.1667, 0.0529], ["Ga", 0.831, 0.4993, 0.0545], ["Ga", 0.0005, 0.8342, 0.054], ["Ga", 1.0, 0.3298, 0.0538], ["N", 0.0, 0.5, 0.0665], ["N", 0.1667, 0.8333, 0.0665], ["N", 0.0, 0.0, 0.0665], ["N", 0.1667, 0.3333, 0.0665], ["N", 0.3333, 0.6667, 0.0665], ["N", 0.3333, 0.1667, 0.0665], ["N", 0.5, 0.5, 0.0665], ["N", 0.6667, 0.8333, 0.0665], ["N", 0.5, 0.0, 0.0665], ["N", 0.6667, 0.3333, 0.0665], ["N", 0.8333, 0.6667, 0.0665], ["N", 0.8333, 0.1667, 0.0665], ["Ga", 0.0, 0.5, 0.1067], ["Ga", 0.1667, 0.8333, 0.1067], ["Ga", 0.0, 0.0, 0.1067], ["Ga", 0.1667, 0.3333, 0.1067], ["Ga", 0.3333, 0.6667, 0.1067], ["Ga", 0.3333, 0.1667, 0.1067], ["Ga", 0.5, 0.5, 0.1067], ["Ga", 0.6667, 0.8333, 0.1067], ["Ga", 0.5, 0.0, 0.1067], ["Ga", 0.6667, 0.3333, 0.1067], ["Ga", 0.8333, 0.6667, 0.1067], ["Ga", 0.8333, 0.1667, 0.1067], ["N", 0.1667, 0.6667, 0.1198], ["N", 0.3333, 1.0, 0.1198], ["N", 0.1667, 0.1667, 0.1198], ["N", 0.3333, 0.5, 0.1198], ["N", 0.5, 0.8333, 0.1198], ["N", 0.5, 0.3333, 0.1198], ["N", 0.6667, 0.6667, 0.1198], ["N", 0.8333, 1.0, 0.1198], ["N", 0.6667, 0.1667, 0.1198], ["N", 0.8333, 0.5, 0.1198], ["N", 0.0, 0.8333, 0.1198], ["N", 1.0, 0.3333, 0.1198], ["Ga", 0.1667, 0.6667, 0.16], ["Ga", 0.3333, 1.0, 0.16], ["Ga", 0.1667, 0.1667, 0.16], ["Ga", 0.3333, 0.5, 0.16], ["Ga", 0.5, 0.8333, 0.16], ["Ga", 0.5, 0.3333, 0.16], ["Ga", 0.6667, 0.6667, 0.16], ["Ga", 0.8333, 1.0, 0.16], ["Ga", 0.6667, 0.1667, 0.16], ["Ga", 0.8333, 0.5, 0.16], ["Ga", 0.0, 0.8333, 0.16], ["Ga", 1.0, 0.3333, 0.16], ["N", 0.0, 0.5, 0.1731], ["N", 0.1667, 0.8333, 0.1731], ["N", 0.0, 0.0, 0.1731], ["N", 0.1667, 0.3333, 0.1731], ["N", 0.3333, 0.6667, 0.1731], ["N", 0.3333, 0.1667, 0.1731], ["N", 0.5, 0.5, 0.1731], ["N", 0.6667, 0.8333, 0.1731], ["N", 0.5, 0.0, 0.1731], ["N", 0.6667, 0.3333, 0.1731], ["N", 0.8333, 0.6667, 0.1731], ["N", 0.8333, 0.1667, 0.1731], ["Ga", 0.0, 0.5, 0.2133], ["Ga", 0.1667, 0.8333, 0.2133], ["Ga", 0.0, 0.0, 0.2133], ["Ga", 0.1667, 0.3333, 0.2133], ["Ga", 0.3333, 0.6667, 0.2133], ["Ga", 0.3333, 0.1667, 0.2133], ["Ga", 0.5, 0.5, 0.2133], ["Ga", 0.6667, 0.8333, 0.2133], ["Ga", 0.5, 0.0, 0.2133], ["Ga", 0.6667, 0.3333, 0.2133], ["Ga", 0.8333, 0.6667, 0.2133], ["Ga", 0.8333, 0.1667, 0.2133], ["N", 0.1667, 0.6667, 0.2265], ["N", 0.3333, 1.0, 0.2265], ["N", 0.1667, 0.1667, 0.2265], ["N", 0.3333, 0.5, 0.2265], ["N", 0.5, 0.8333, 0.2265], ["N", 0.5, 0.3333, 0.2265], ["N", 0.6667, 0.6667, 0.2265], ["N", 0.8333, 1.0, 0.2265], ["N", 0.6667, 0.1667, 0.2265], ["N", 0.8333, 0.5, 0.2265], ["N", 0.0, 0.8333, 0.2265], ["N", 1.0, 0.3333, 0.2265], ["H", 0.3333, 1.0, 0.2474], ["H", 0.1667, 0.1667, 0.2474], ["H", 0.3333, 0.5, 0.2474], ["H", 0.5, 0.8333, 0.2474], ["H", 0.6667, 0.6667, 0.2474], ["H", 0.6667, 0.1667, 0.2474], ["H", 0.8333, 0.5, 0.2474], ["H", 0.0, 0.8333, 0.2474], ["H", 1.0, 0.3333, 0.2474], ["O", 0.2069, 0.7735, 0.8361], ["O", 0.4929, 0.6777, 0.9213], ["O", 0.7204, 0.3768, 0.7483], ["Ca", 0.0472, 0.8147, 0.6909], ["Ca", 0.4414, 0.2851, 0.6892], ["Ca", 0.0459, 0.6087, 0.8762], ["O", 0.9551, 0.5656, 0.7954], ["O", 0.5012, 0.6823, 0.6783], ["Ca", 0.6026, 0.7244, 0.8257], ["O", 0.3325, 0.6724, 0.6149], ["O", 0.6323, 0.2078, 0.7965], ["O", 0.7087, 0.4337, 0.8294], ["Ca", 0.4871, 0.7666, 0.751], ["Ca", 0.0959, 0.5366, 0.934], ["O", 0.5599, 0.9322, 0.8543], ["O", 0.6969, 0.497, 0.9185], ["O", 0.6626, 0.0257, 0.6645], ["Ca", 0.8662, 0.3401, 0.8112], ["Ta", 0.7538, 0.033, 0.8597], ["O", 0.2166, 0.7802, 0.664], ["O", 0.4586, 0.2873, 0.858], ["Ta", 0.0026, 0.8087, 0.9429], ["O", 0.4958, 0.9757, 0.9637], ["O", 0.1737, 0.8117, 0.6119], ["Ca", 0.8099, 0.4211, 0.7029], ["O", 0.1635, 0.3212, 0.6162], ["O", 0.0545, 0.718, 0.9167], ["Ca", 0.3151, 0.4496, 0.9288], ["Ca", 0.0722, 0.6752, 0.7564], ["Ca", 0.2242, 0.6401, 0.6964], ["O", 0.5066, 0.004, 0.6165], ["O", 0.2894, 0.2978, 0.6644], ["O", 0.8198, 0.7975, 0.6835], ["Ta", 0.5467, 0.3444, 0.9364], ["O", 0.1687, 0.8392, 0.9639], ["O", 0.1464, 0.3648, 0.9603], ["Ca", 0.4538, 0.0405, 0.8765], ["Ca", 0.3153, 0.9962, 0.6384], ["Ca", 0.3498, 0.4897, 0.6406], ["O", 0.5395, 0.0197, 0.7543], ["O", 0.5145, 0.4855, 0.9603], ["O", 0.5432, 0.1934, 0.9154], ["Ca", 0.051, 0.3364, 0.8754], ["Ta", 0.7079, 0.2013, 0.7546], ["Ca", 0.6815, 0.6799, 0.9345], ["O", 0.6454, 0.5084, 0.6898], ["O", 0.2942, 0.9501, 0.7812], ["O", 0.7017, 0.8464, 0.7262], ["O", 0.8569, 0.6761, 0.9642], ["Ta", 0.5285, 0.2677, 0.8208], ["O", 0.5203, 0.5067, 0.6161], ["O", 0.4345, 0.8829, 0.9117], ["O", 0.6379, 0.2979, 0.6135], ["Ta", 0.1482, 0.154, 0.6408], ["Ta", 0.6603, 0.1739, 0.6389], ["O", 0.1678, 0.1391, 0.8495], ["O", 0.9019, 0.8616, 0.9189], ["Ca", 0.3459, 0.0099, 0.9368], ["O", 0.4248, 0.3555, 0.9069], ["O", 0.013, 0.5139, 0.614], ["O", 0.4161, 0.1459, 0.7258], ["O", 0.8012, 0.1733, 0.6147], ["Ta", 0.2767, 0.2023, 0.8807], ["Ta", 0.8619, 0.6437, 0.8133], ["O", 0.5059, 0.1522, 0.6651], ["Ca", 0.5382, 0.0341, 0.699], ["Ta", 0.2157, 0.6295, 0.8183], ["Ca", 0.7601, 0.2342, 0.9273], ["Ca", 0.8702, 0.8524, 0.6362], ["O", 0.6097, 0.8458, 0.7889], ["O", 0.2187, 0.5483, 0.8965], ["O", 0.971, 0.8267, 0.7999], ["O", 0.9351, 0.4008, 0.9038], ["O", 0.3459, 0.8336, 0.7243], ["O", 0.5278, 0.5816, 0.7334], ["Ca", 0.8306, 0.0341, 0.6925], ["Ta", 0.6362, 0.677, 0.7006], ["O", 0.1668, 0.5228, 0.6581], ["Ta", 0.4801, 0.8123, 0.9433], ["O", 0.754, 0.1851, 0.7175], ["O", 0.034, 0.9848, 0.9632], ["O", 0.6453, 0.8327, 0.9625], ["O", 0.2595, 0.0386, 0.8943], ["Ca", 0.8744, 0.8355, 0.8739], ["O", 0.1319, 0.9958, 0.6607], ["O", 0.903, 0.6742, 0.8515], ["O", 0.8231, 0.9395, 0.8397], ["O", 0.0156, 0.0311, 0.6121], ["O", 0.2466, 0.6543, 0.7799], ["O", 0.4371, 0.3146, 0.7962], ["O", 0.8099, 0.0553, 0.8963], ["O", 0.4209, 0.0745, 0.8316], ["Ca", 0.9771, 0.1094, 0.9343], ["O", 0.8581, 0.2155, 0.773], ["O", 0.3215, 0.6756, 0.9625], ["O", 0.6931, 0.8383, 0.6138], ["O", 0.3739, 0.6402, 0.833], ["O", 0.0193, 0.6037, 0.7129], ["Ca", 0.4973, 0.9652, 0.8025], ["O", 0.8494, 0.6664, 0.616], ["Ca", 0.188, 0.9733, 0.8199], ["Ca", 0.4322, 0.7054, 0.8794], ["Ca", 0.8, 0.8647, 0.7725], ["Ta", 0.1711, 0.6593, 0.6317], ["O", 0.1315, 0.8926, 0.7343], ["Ca", 0.576, 0.4552, 0.7625], ["Ta", 0.3207, 0.9729, 0.7435], ["O", 0.152, 0.2382, 0.902], ["O", 0.381, 0.1981, 0.9608], ["O", 0.6406, 0.6866, 0.8703], ["O", 0.7038, 0.6337, 0.7946], ["O", 0.6806, 0.3367, 0.9624], ["O", 0.2983, 0.1583, 0.6154], ["Ca", 0.6872, 0.4891, 0.6375], ["Ca", 0.6395, 0.4867, 0.8743], ["O", 0.9948, 0.1465, 0.6616], ["Ca", 0.5392, 0.8349, 0.6383], ["Ca", 0.9854, 0.3243, 0.6403], ["O", 0.8282, 0.2144, 0.8487], ["O", 0.8445, 0.1628, 0.9607], ["O", 0.7928, 0.3319, 0.66], ["O", 0.0712, 0.473, 0.8364]]}, "structure_after_r2scan": {"lattice_angstrom": [[9.567, 5.524, 0.0], [-9.567, 5.524, 0.0], [0.0, 0.0, 48.7]], "sites_fractional": [["Ga", 0.996, 0.498, 0.5747], ["Ga", 0.1644, 0.832, 0.5743], ["Ga", 0.0009, 0.0039, 0.5747], ["Ga", 0.1647, 0.329, 0.5773], ["Ga", 0.3334, 0.6657, 0.5743], ["Ga", 0.3287, 0.1669, 0.5775], ["Ga", 0.5036, 0.5006, 0.578], ["Ga", 0.6717, 0.8316, 0.5764], ["Ga", 0.499, 0.9996, 0.5772], ["Ga", 0.6595, 0.3262, 0.5758], ["Ga", 0.833, 0.6653, 0.5783], ["Ga", 0.8269, 0.1626, 0.5767], ["N", 0.1653, 0.6638, 0.5621], ["N", 0.3333, 0.0008, 0.5637], ["N", 0.1673, 0.1687, 0.562], ["N", 0.3325, 0.4978, 0.5641], ["N", 0.501, 0.8333, 0.5638], ["N", 0.4958, 0.3308, 0.5633], ["N", 0.6683, 0.6646, 0.5628], ["N", 0.8327, 0.0019, 0.5625], ["N", 0.6627, 0.1629, 0.5625], ["N", 0.8285, 0.496, 0.5636], ["N", 0.998, 0.8328, 0.5631], ["N", 0.9974, 0.3303, 0.564], ["Ga", 0.1666, 0.6662, 0.5223], ["Ga", 0.3342, 0.0013, 0.5233], ["Ga", 0.1674, 0.1673, 0.5227], ["Ga", 0.3336, 0.4989, 0.5235], ["Ga", 0.501, 0.8342, 0.5233], ["Ga", 0.499, 0.3331, 0.5234], ["Ga", 0.667, 0.6661, 0.5233], ["Ga", 0.8331, 0.0005, 0.5229], ["Ga", 0.6662, 0.1662, 0.5228], ["Ga", 0.832, 0.4999, 0.5233], ["Ga", 0.9987, 0.8328, 0.523], ["Ga", 0.9998, 0.3322, 0.5234], ["N", 0.0, 0.5, 0.5097], ["N", 0.1667, 0.8333, 0.5097], ["N", 0.0, 0.0, 0.5097], ["N", 0.1667, 0.3333, 0.5097], ["N", 0.3333, 0.6667, 0.5097], ["N", 0.3333, 0.1667, 0.5097], ["N", 0.5, 0.5, 0.5097], ["N", 0.6667, 0.8333, 0.5097], ["N", 0.5, 0.0, 0.5097], ["N", 0.6667, 0.3333, 0.5097], ["N", 0.8333, 0.6667, 0.5097], ["N", 0.8333, 0.1667, 0.5097], ["Ga", 0.0, 0.5, 0.4695], ["Ga", 0.1667, 0.8333, 0.4695], ["Ga", 0.0, 0.0, 0.4695], ["Ga", 0.1667, 0.3333, 0.4695], ["Ga", 0.3333, 0.6667, 0.4695], ["Ga", 0.3333, 0.1667, 0.4695], ["Ga", 0.5, 0.5, 0.4695], ["Ga", 0.6667, 0.8333, 0.4695], ["Ga", 0.5, 0.0, 0.4695], ["Ga", 0.6667, 0.3333, 0.4695], ["Ga", 0.8333, 0.6667, 0.4695], ["Ga", 0.8333, 0.1667, 0.4695], ["N", 0.1667, 0.6667, 0.4563], ["N", 0.3333, 1.0, 0.4563], ["N", 0.1667, 0.1667, 0.4563], ["N", 0.3333, 0.5, 0.4563], ["N", 0.5, 0.8333, 0.4563], ["N", 0.5, 0.3333, 0.4563], ["N", 0.6667, 0.6667, 0.4563], ["N", 0.8333, 1.0, 0.4563], ["N", 0.6667, 0.1667, 0.4563], ["N", 0.8333, 0.5, 0.4563], ["N", 0.0, 0.8333, 0.4563], ["N", 1.0, 0.3333, 0.4563], ["Ga", 0.1667, 0.6667, 0.4161], ["Ga", 0.3333, 1.0, 0.4161], ["Ga", 0.1667, 0.1667, 0.4161], ["Ga", 0.3333, 0.5, 0.4161], ["Ga", 0.5, 0.8333, 0.4161], ["Ga", 0.5, 0.3333, 0.4161], ["Ga", 0.6667, 0.6667, 0.4161], ["Ga", 0.8333, 1.0, 0.4161], ["Ga", 0.6667, 0.1667, 0.4161], ["Ga", 0.8333, 0.5, 0.4161], ["Ga", 0.0, 0.8333, 0.4161], ["Ga", 1.0, 0.3333, 0.4161], ["N", 0.0, 0.5, 0.403], ["N", 0.1667, 0.8333, 0.403], ["N", 0.0, 0.0, 0.403], ["N", 0.1667, 0.3333, 0.403], ["N", 0.3333, 0.6667, 0.403], ["N", 0.3333, 0.1667, 0.403], ["N", 0.5, 0.5, 0.403], ["N", 0.6667, 0.8333, 0.403], ["N", 0.5, 0.0, 0.403], ["N", 0.6667, 0.3333, 0.403], ["N", 0.8333, 0.6667, 0.403], ["N", 0.8333, 0.1667, 0.403], ["Ga", 0.0, 0.5, 0.3628], ["Ga", 0.1667, 0.8333, 0.3628], ["Ga", 0.0, 0.0, 0.3628], ["Ga", 0.1667, 0.3333, 0.3628], ["Ga", 0.3333, 0.6667, 0.3628], ["Ga", 0.3333, 0.1667, 0.3628], ["Ga", 0.5, 0.5, 0.3628], ["Ga", 0.6667, 0.8333, 0.3628], ["Ga", 0.5, 0.0, 0.3628], ["Ga", 0.6667, 0.3333, 0.3628], ["Ga", 0.8333, 0.6667, 0.3628], ["Ga", 0.8333, 0.1667, 0.3628], ["N", 0.1667, 0.6667, 0.3497], ["N", 0.3333, 1.0, 0.3497], ["N", 0.1667, 0.1667, 0.3497], ["N", 0.3333, 0.5, 0.3497], ["N", 0.5, 0.8333, 0.3497], ["N", 0.5, 0.3333, 0.3497], ["N", 0.6667, 0.6667, 0.3497], ["N", 0.8333, 1.0, 0.3497], ["N", 0.6667, 0.1667, 0.3497], ["N", 0.8333, 0.5, 0.3497], ["N", 0.0, 0.8333, 0.3497], ["N", 1.0, 0.3333, 0.3497], ["H", 0.3333, 1.0, 0.3287], ["H", 0.1667, 0.1667, 0.3287], ["H", 0.3333, 0.5, 0.3287], ["H", 0.5, 0.8333, 0.3287], ["H", 0.6667, 0.6667, 0.3287], ["H", 0.6667, 0.1667, 0.3287], ["H", 0.8333, 0.5, 0.3287], ["H", 0.0, 0.8333, 0.3287], ["H", 1.0, 0.3333, 0.3287], ["Ga", 0.9993, 0.4972, 0.0084], ["Ga", 0.1702, 0.8377, 0.0014], ["Ga", 0.0071, 0.0004, 0.9997], ["Ga", 0.1645, 0.336, 0.9958], ["Ga", 0.3333, 0.6647, 0.001], ["Ga", 0.3395, 0.1733, 0.9979], ["Ga", 0.5017, 0.4966, 0.9975], ["Ga", 0.6681, 0.8353, 1.0], ["Ga", 0.5029, 0.9998, 0.0007], ["Ga", 0.6666, 0.3301, 0.9993], ["Ga", 0.8355, 0.6679, 0.0019], ["Ga", 0.8337, 0.1628, 0.9973], ["N", 0.1675, 0.6672, 0.0136], ["N", 0.337, 0.0045, 0.0129], ["N", 0.1712, 0.1724, 0.0114], ["N", 0.3349, 0.4983, 0.0117], ["N", 0.4998, 0.831, 0.0139], ["N", 0.5044, 0.3357, 0.0132], ["N", 0.6664, 0.6658, 0.0122], ["N", 0.8375, 0.9987, 0.0125], ["N", 0.67, 0.1661, 0.0128], ["N", 0.8325, 0.4992, 0.0136], ["N", 0.0021, 0.8329, 0.0144], ["N", 0.9989, 0.3299, 0.0133], ["Ga", 0.1688, 0.6688, 0.0544], ["Ga", 0.3348, 0.0023, 0.053], ["Ga", 0.1681, 0.1681, 0.052], ["Ga", 0.3336, 0.4985, 0.0522], ["Ga", 0.5005, 0.8335, 0.0535], ["Ga", 0.5, 0.3336, 0.0528], ["Ga", 0.6651, 0.6662, 0.0528], ["Ga", 0.834, 0.9999, 0.0526], ["Ga", 0.6676, 0.1667, 0.0528], ["Ga", 0.8307, 0.4994, 0.0543], ["Ga", 0.0003, 0.8341, 0.0539], ["Ga", 1.0, 0.3296, 0.0536], ["N", 0.0, 0.5, 0.0665], ["N", 0.1667, 0.8333, 0.0665], ["N", 0.0, 0.0, 0.0665], ["N", 0.1667, 0.3333, 0.0665], ["N", 0.3333, 0.6667, 0.0665], ["N", 0.3333, 0.1667, 0.0665], ["N", 0.5, 0.5, 0.0665], ["N", 0.6667, 0.8333, 0.0665], ["N", 0.5, 0.0, 0.0665], ["N", 0.6667, 0.3333, 0.0665], ["N", 0.8333, 0.6667, 0.0665], ["N", 0.8333, 0.1667, 0.0665], ["Ga", 0.0, 0.5, 0.1067], ["Ga", 0.1667, 0.8333, 0.1067], ["Ga", 0.0, 0.0, 0.1067], ["Ga", 0.1667, 0.3333, 0.1067], ["Ga", 0.3333, 0.6667, 0.1067], ["Ga", 0.3333, 0.1667, 0.1067], ["Ga", 0.5, 0.5, 0.1067], ["Ga", 0.6667, 0.8333, 0.1067], ["Ga", 0.5, 0.0, 0.1067], ["Ga", 0.6667, 0.3333, 0.1067], ["Ga", 0.8333, 0.6667, 0.1067], ["Ga", 0.8333, 0.1667, 0.1067], ["N", 0.1667, 0.6667, 0.1198], ["N", 0.3333, 1.0, 0.1198], ["N", 0.1667, 0.1667, 0.1198], ["N", 0.3333, 0.5, 0.1198], ["N", 0.5, 0.8333, 0.1198], ["N", 0.5, 0.3333, 0.1198], ["N", 0.6667, 0.6667, 0.1198], ["N", 0.8333, 1.0, 0.1198], ["N", 0.6667, 0.1667, 0.1198], ["N", 0.8333, 0.5, 0.1198], ["N", 0.0, 0.8333, 0.1198], ["N", 1.0, 0.3333, 0.1198], ["Ga", 0.1667, 0.6667, 0.16], ["Ga", 0.3333, 1.0, 0.16], ["Ga", 0.1667, 0.1667, 0.16], ["Ga", 0.3333, 0.5, 0.16], ["Ga", 0.5, 0.8333, 0.16], ["Ga", 0.5, 0.3333, 0.16], ["Ga", 0.6667, 0.6667, 0.16], ["Ga", 0.8333, 1.0, 0.16], ["Ga", 0.6667, 0.1667, 0.16], ["Ga", 0.8333, 0.5, 0.16], ["Ga", 0.0, 0.8333, 0.16], ["Ga", 1.0, 0.3333, 0.16], ["N", 0.0, 0.5, 0.1731], ["N", 0.1667, 0.8333, 0.1731], ["N", 0.0, 0.0, 0.1731], ["N", 0.1667, 0.3333, 0.1731], ["N", 0.3333, 0.6667, 0.1731], ["N", 0.3333, 0.1667, 0.1731], ["N", 0.5, 0.5, 0.1731], ["N", 0.6667, 0.8333, 0.1731], ["N", 0.5, 0.0, 0.1731], ["N", 0.6667, 0.3333, 0.1731], ["N", 0.8333, 0.6667, 0.1731], ["N", 0.8333, 0.1667, 0.1731], ["Ga", 0.0, 0.5, 0.2133], ["Ga", 0.1667, 0.8333, 0.2133], ["Ga", 0.0, 0.0, 0.2133], ["Ga", 0.1667, 0.3333, 0.2133], ["Ga", 0.3333, 0.6667, 0.2133], ["Ga", 0.3333, 0.1667, 0.2133], ["Ga", 0.5, 0.5, 0.2133], ["Ga", 0.6667, 0.8333, 0.2133], ["Ga", 0.5, 0.0, 0.2133], ["Ga", 0.6667, 0.3333, 0.2133], ["Ga", 0.8333, 0.6667, 0.2133], ["Ga", 0.8333, 0.1667, 0.2133], ["N", 0.1667, 0.6667, 0.2265], ["N", 0.3333, 1.0, 0.2265], ["N", 0.1667, 0.1667, 0.2265], ["N", 0.3333, 0.5, 0.2265], ["N", 0.5, 0.8333, 0.2265], ["N", 0.5, 0.3333, 0.2265], ["N", 0.6667, 0.6667, 0.2265], ["N", 0.8333, 1.0, 0.2265], ["N", 0.6667, 0.1667, 0.2265], ["N", 0.8333, 0.5, 0.2265], ["N", 0.0, 0.8333, 0.2265], ["N", 1.0, 0.3333, 0.2265], ["H", 0.3333, 1.0, 0.2474], ["H", 0.1667, 0.1667, 0.2474], ["H", 0.3333, 0.5, 0.2474], ["H", 0.5, 0.8333, 0.2474], ["H", 0.6667, 0.6667, 0.2474], ["H", 0.6667, 0.1667, 0.2474], ["H", 0.8333, 0.5, 0.2474], ["H", 0.0, 0.8333, 0.2474], ["H", 1.0, 0.3333, 0.2474], ["O", 0.1965, 0.7627, 0.838], ["O", 0.4869, 0.671, 0.9206], ["O", 0.7151, 0.3717, 0.7484], ["Ca", 0.0393, 0.8123, 0.6913], ["Ca", 0.4382, 0.2768, 0.689], ["Ca", 0.0192, 0.6003, 0.8778], ["O", 0.9217, 0.5546, 0.7956], ["O", 0.4925, 0.6635, 0.673], ["Ca", 0.5721, 0.7079, 0.8242], ["O", 0.328, 0.6696, 0.6145], ["O", 0.6112, 0.2096, 0.7961], ["O", 0.6814, 0.4244, 0.8322], ["Ca", 0.493, 0.7727, 0.7501], ["Ca", 0.093, 0.536, 0.9346], ["O", 0.5407, 0.9184, 0.8534], ["O", 0.6822, 0.4938, 0.9163], ["O", 0.6641, 0.024, 0.663], ["Ca", 0.8379, 0.3322, 0.8132], ["Ta", 0.7352, 0.0165, 0.8585], ["O", 0.2061, 0.7748, 0.6643], ["O", 0.4075, 0.3001, 0.8536], ["Ta", 0.0008, 0.8073, 0.9429], ["O", 0.4985, 0.9728, 0.9635], ["O", 0.1734, 0.8096, 0.6116], ["Ca", 0.7988, 0.4165, 0.7026], ["O", 0.1593, 0.3173, 0.6156], ["O", 0.0529, 0.7143, 0.9174], ["Ca", 0.3069, 0.442, 0.9278], ["Ca", 0.0499, 0.6663, 0.757], ["Ca", 0.2063, 0.6326, 0.6969], ["O", 0.5031, 0.003, 0.616], ["O", 0.2911, 0.2911, 0.6629], ["O", 0.8155, 0.7987, 0.6847], ["Ta", 0.5395, 0.3415, 0.9358], ["O", 0.1672, 0.8371, 0.9639], ["O", 0.142, 0.3571, 0.9596], ["Ca", 0.4524, 0.0362, 0.8781], ["Ca", 0.3109, 0.9916, 0.6391], ["Ca", 0.3461, 0.4857, 0.6403], ["O", 0.5306, 0.0181, 0.754], ["O", 0.5106, 0.483, 0.9596], ["O", 0.543, 0.1911, 0.9155], ["Ca", 0.029, 0.3316, 0.8769], ["Ta", 0.6986, 0.1946, 0.7552], ["Ca", 0.6812, 0.6801, 0.9336], ["O", 0.6377, 0.5057, 0.6889], ["O", 0.2881, 0.9454, 0.782], ["O", 0.6467, 0.8556, 0.7151], ["O", 0.8519, 0.6741, 0.9635], ["Ta", 0.5056, 0.2689, 0.8201], ["O", 0.5146, 0.503, 0.6149], ["O", 0.433, 0.8783, 0.912], ["O", 0.6331, 0.2954, 0.6135], ["Ta", 0.1443, 0.1502, 0.6401], ["Ta", 0.6568, 0.1712, 0.639], ["O", 0.1187, 0.0639, 0.854], ["O", 0.9043, 0.8582, 0.9175], ["Ca", 0.3468, 0.0071, 0.938], ["O", 0.4091, 0.3362, 0.907], ["O", 0.0118, 0.5125, 0.6134], ["O", 0.4029, 0.1362, 0.7255], ["O", 0.7979, 0.1731, 0.6143], ["Ta", 0.2537, 0.1829, 0.8795], ["Ta", 0.8417, 0.6422, 0.8144], ["O", 0.503, 0.1416, 0.6658], ["Ca", 0.54, 0.0124, 0.6999], ["Ta", 0.1937, 0.6125, 0.8203], ["Ca", 0.7527, 0.2327, 0.9302], ["Ca", 0.8673, 0.8498, 0.6362], ["O", 0.5979, 0.8505, 0.79], ["O", 0.2064, 0.539, 0.8967], ["O", 0.9552, 0.8247, 0.801], ["O", 0.9229, 0.3968, 0.9059], ["O", 0.3342, 0.8245, 0.7251], ["O", 0.5367, 0.5951, 0.7329], ["Ca", 0.83, 0.0342, 0.6914], ["Ta", 0.625, 0.6787, 0.6982], ["O", 0.1628, 0.5199, 0.6581], ["Ta", 0.4781, 0.8062, 0.9434], ["O", 0.7528, 0.1821, 0.7189], ["O", 0.0318, 0.983, 0.9627], ["O", 0.6443, 0.8271, 0.962], ["O", 0.2658, 0.0401, 0.8967], ["Ca", 0.888, 0.8583, 0.8716], ["O", 0.1206, 0.9874, 0.6596], ["O", 0.8886, 0.6725, 0.8523], ["O", 0.8127, 0.9449, 0.8341], ["O", 0.0091, 0.0281, 0.6116], ["O", 0.2113, 0.633, 0.7823], ["O", 0.4229, 0.3142, 0.7933], ["O", 0.8103, 0.0364, 0.8933], ["O", 0.4099, 0.0804, 0.8342], ["Ca", 0.9695, 0.1007, 0.9336], ["O", 0.8325, 0.1853, 0.7768], ["O", 0.3184, 0.6714, 0.9624], ["O", 0.6919, 0.8361, 0.6131], ["O", 0.348, 0.6122, 0.8341], ["O", 0.0047, 0.6, 0.7131], ["Ca", 0.4868, 0.9691, 0.8037], ["O", 0.8432, 0.6629, 0.6157], ["Ca", 0.1747, 0.9474, 0.8213], ["Ca", 0.417, 0.7009, 0.8796], ["Ca", 0.8216, 0.9368, 0.7878], ["Ta", 0.1672, 0.6564, 0.6318], ["O", 0.1228, 0.8871, 0.7348], ["Ca", 0.5743, 0.459, 0.7615], ["Ta", 0.3115, 0.966, 0.7439], ["O", 0.1365, 0.2306, 0.8994], ["O", 0.3787, 0.1954, 0.9609], ["O", 0.6367, 0.7032, 0.868], ["O", 0.6804, 0.6217, 0.7968], ["O", 0.6784, 0.3385, 0.962], ["O", 0.2922, 0.1503, 0.6147], ["Ca", 0.6778, 0.486, 0.6374], ["Ca", 0.6081, 0.4893, 0.8737], ["O", 0.9951, 0.1495, 0.6611], ["Ca", 0.5362, 0.8325, 0.637], ["Ca", 0.982, 0.3232, 0.6399], ["O", 0.7945, 0.1979, 0.8499], ["O", 0.8407, 0.1535, 0.9608], ["O", 0.7897, 0.3305, 0.6598], ["O", 0.0417, 0.46, 0.8378]]}, "definitions": "The barrier for holes is the channel's valence edge less the insulator's, and that for electrons is the insulator's conduction edge less the channel's. By our own rule, the glass's valence edge passes over one filled level for every 20 anions, which in oxides usually puts it 0.2 to 0.7 eV under the highest, and with nitrogen can put it further. Its conduction edge passes over up to as many empty levels that are spread over fewer than ten atoms.", "run_times": ["r²SCAN and HSE06 on the channel's crystal (4 atoms): 11 s on 16 vCPUs (Intel Xeon).", "melt, quench and vibrations of the glass with PET-MAD, 6 runs (98 atoms): 1,698 to 3,308 s each on 4 vCPUs (AMD EPYC).", "r²SCAN relaxation of the glass in the DFT code, 6 runs (98 atoms): 259 to 681 s each on 16 vCPUs (Intel Xeon).", "levels of the glass in the DFT code, once with HSE06 and twice with dielectric-dependent PBE0, 6 runs (98 atoms): 343 to 1,263 s each on 16 vCPUs (Intel Xeon).", "melt and quench of the insulator on the channel with PET-MAD, 10 runs (290 atoms): 857 to 1,846 s each on 16 vCPUs (AMD EPYC, Intel Xeon).", "r²SCAN relaxation of the stack in the DFT code, 10 runs (380 atoms): 488 to 1,270 s each on 16 vCPUs (Intel Xeon)."]}